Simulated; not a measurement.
{"formula": "CrTi(PO4)2", "space_group": "P1", "property": "band gap and magnetic moments under pressure", "method": {"name": "r²SCAN+U (U = 1 eV on Cr and 1.4 eV on Ti), from cells of slightly less and more volume with the shape and atoms relaxed, at 0 K", "program": "dft", "known_error": "In our tests of r²SCAN on nine mostly stiff crystals without moments, the gap's dE/d ln V was on average 1.0 eV from the measured one and its dE/dP 7 meV per GPa, though a soft crystal's error per GPa can be many times that, and those tests say nothing of a magnet's slopes."}, "notes": ["The remaining notes are on the crystal's structure and ground state.", "In our tests on oxides, the gap in r²SCAN with a U missed measured ones by 0.5 eV on average, and was about as often too wide as too narrow.", "r²SCAN+U can choose the wrong magnetic order, or give one to a crystal that really has none."], "caution": "Some of these results are doubtful; see the notes after them.", "values": {"gap_slope_with_pressure_meV_per_GPa": -3.7, "gap_slope_with_log_volume_eV": 0.49, "least_direct_gap_slope_with_log_volume_eV": null, "log_moment_slope_with_log_volume": 0.18, "hydrostatic_bulk_modulus_GPa": 133}, "structure": {"cell": {"a": 8.447, "b": 8.545, "c": 8.586, "alpha": 60.31, "beta": 61.48, "gamma": 59.45}, "sites": [["Cr", "1a", 0, 0, 0], ["Cr", "1a", 0.0794, 0.6383, 0.6393], ["Cr", "1a", 0.5037, 0.4946, 0.5021], ["Ti", "1a", 0.4381, 0.854, 0.8525], ["Ti", "1a", 0.5611, 0.1437, 0.1471], ["Ti", "1a", 0.9253, 0.3593, 0.3576], ["P", "1a", 0.2362, 0.2486, 0.9608], ["P", "1a", 0.2449, 0.5474, 0.2505], ["P", "1a", 0.2574, 0.9469, 0.5382], ["P", "1a", 0.7453, 0.0416, 0.4625], ["P", "1a", 0.756, 0.453, 0.7541], ["P", "1a", 0.7671, 0.7544, 0.0279], ["O", "1a", 0.0703, 0.1052, 0.5073], ["O", "1a", 0.0588, 0.3031, 0.1176], ["O", "1a", 0.0607, 0.5164, 0.3121], ["O", "1a", 0.2334, 0.7429, 0.0866], ["O", "1a", 0.227, 0.0848, 0.9353], ["O", "1a", 0.2578, 0.9223, 0.7277], ["O", "1a", 0.2587, 0.4086, 0.7708], ["O", "1a", 0.2821, 0.7497, 0.5494], ["O", "1a", 0.2768, 0.5485, 0.4125], ["O", "1a", 0.4314, 0.9964, 0.3759], ["O", "1a", 0.4207, 0.1783, 1.0094], ["O", "1a", 0.4209, 0.3847, 0.1812], ["O", "1a", 0.5763, 0.6107, 0.8277], ["O", "1a", 0.5807, 0.828, 0.9812], ["O", "1a", 0.5698, 0.9923, 0.621], ["O", "1a", 0.7236, 0.45, 0.5934], ["O", "1a", 0.7191, 0.2376, 0.4554], ["O", "1a", 0.7448, 0.5934, 0.2172], ["O", "1a", 0.7428, 0.0717, 0.2714], ["O", "1a", 0.7755, 0.9161, 0.0576], ["O", "1a", 0.7689, 0.2562, 0.9166], ["O", "1a", 0.9375, 0.4876, 0.6937], ["O", "1a", 0.9436, 0.703, 0.8688], ["O", "1a", 0.9323, 0.8821, 0.4905]], "relaxed_in": "r²SCAN+U (U = 1 eV on Cr and 1.4 eV on Ti)", "starting_structure": "a calculated one from the Materials Project"}, "ground_state": {"method": "r²SCAN+U", "program": "dft", "energy_above_hull_meV_per_atom": 33, "band_gap_eV": 0.8, "magnetic_order": "antiferromagnetic", "kind_of_order_is_decided_in_this_method": false}, "notes_on_the_results": {"notes": ["With 2% less and more volume (steps of 0.02 in ln V), and the shape and atoms relaxed, in the same magnetic order, the pressure changes by +2.74 and −2.58 GPa, which is a bulk modulus of 133 GPa. Each 1% of volume changes a by 0.34%, b by 0.25% and c by 0.30%, and the angles too.", "The r²SCAN+U gap changes by −6 meV when squeezed and by +14 meV when stretched, so dE/d ln V is 0.49 eV and dE/dP is −3.7 meV per GPa. The two sides differ, so that slope is rough.", "The least direct gap changes by +7 meV when squeezed and by +12 meV when stretched. Those make no single slope. The squeezed side alone gives a dE/d ln V of −0.36 eV and the stretched side 0.58, and neither counts as a result.", "The integral of the spin density's size, which is 0.34 μB per atom, changes by −0.36% when squeezed and by +0.36% when stretched, so d ln m/d ln V is 0.18.", "A slope of under 1 eV in the volume is within the method's error, so even its sign is unsure.", "The remaining notes are on the crystal's structure and ground state.", "The magnetic order is undecided, since the lowest states are too close to rank with confidence."]}, "run_times": {"this_property": ["r²SCAN+U relaxation in a fixed cell, 11 runs (72 atoms, 60 k-points, spin-polarised): from 3.8 min (2 steps) to 16 min (9 steps) on 16 vCPUs (AMD EPYC), summing to 2.0 h.", "r²SCAN+U single point with band energies, 3 runs (72 atoms, 60 k-points, bands at 48 k-points, spin-polarised): 5.0 to 7.2 min each on 16 vCPUs (AMD EPYC), summing to 17 min.", "Together these used 36 vCPU-hours."]}}